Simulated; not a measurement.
{"fragment": "CH2NC", "formula": "C2H2N", "face": "Co(0001)", "about": "Part of a network of reactions for the thermal atomic layer deposition of Co on itself. The slab was cut from the crystal at rev-vdW-DF2's lattice (a = 2.478, c = 4.003 Å), and is 6.0 Å thick, with its lowest 50% of atoms held. It's a magnet in rev-vdW-DF2, with up to 1.7 μB on an atom, and the learned potentials that proposed its structures take no spin. In rev-vdW-DF2's tests of this slab with Cl, CO and an adatom, a finer k-mesh than the energies' moved an energy of adsorption by up to 0.02 eV (1.2%), a wider cell (where the site was the same) by 0.01 eV (0.7%), and more held layers by 0.02 eV (0.9%), where the percentages are of those energies' mean size. r²SCAN+rVV10 makes the clean slab a stronger magnet than rev-vdW-DF2 does (1.80 μB an atom against 1.67), and can stand apart on it: counted from CH₄ and H₂, it puts a C atom 0.67 eV higher, against at most 0.13 on the pure metals without spin.", "method": "Plane-wave PAW DFT. rev-vdW-DF2 made the structures and vibrations, from starts that learned potentials proposed, and r²SCAN+rVV10, optB88-vdW and RPBE are single points on those structures. optB88-vdW is close kin to rev-vdW-DF2, so their agreement shows little, and RPBE has no dispersion, so it binds large fragments too weakly. A star marks what is adsorbed. Each fragment is alone in its cell on a clean face, where a film that grows is crowded and rough. Energies are electronic, with no zero-point energy unless they say so. The slab is Co64, with its lowest 32 atoms held, in a cell of 0.85 nm² by 22.5 Å, with a dipole correction. Its k-mesh is 2×2 shifted for structures and 3×3 shifted for energies, which are extrapolated from a Gaussian smearing of 0.2 eV. Each energy had a search for lower electronic states. rev-vdW-DF2's also tested for a magnet, and the other methods have spin only where it found one. Free molecules and solids were relaxed in rev-vdW-DF2 too, in cells and meshes of their own, and each method has one cutoff for them and the slab. Atoms count as bonded within 1.22 times the sum of their covalent radii plus 0.1 Å, and hollows of different stacking aren't told apart. Wavenumbers are with the slab held still, so by the reduced mass the stretch of a bond to one of its atoms is too low, by up to about half where that atom is much the lighter.", "search": "The learned potential PET-MAD relaxed 112 starts, which were made by docking it at random sites. It then tried 64 changes to the lowest. Another learned potential relaxed 144 more starts. DFT relaxed 5 of the proposed structures.", "known_errors": ["Against 9 binding energies of H, O and small molecules on Ru, Rh and Ir, derived from measurements, the mean absolute error was 0.33 eV (29% of the mean size) in rev-vdW-DF2, 0.49 (43%) in r²SCAN+rVV10, 0.33 (29%) in optB88-vdW and 0.29 (25%) in RPBE. In rev-vdW-DF2, all of them were too strong. RPBE's error is mostly that of NH₃ and two alkanes, which it binds too weakly or not at all. In rev-vdW-DF2, 7 differences between them of over 0.2 eV (0.61 on average) were 25% off, and 100% had the right sign. So rev-vdW-DF2 missed our pass mark (0.2 eV and 25%, with differences under 50% off and 85% right in sign). Trends between faces are barely tested. No measured case had a halogen, a precursor or a large ligand, or was on Mo or a compound.", "A random 75 early fragments were searched again, about three times as hard and from another seed. In rev-vdW-DF2 that found a state over 0.1 eV lower (3% of a mean formation energy) in 6 of them, by at most 0.8 eV. The larger ones among them had had about 50 to 65 starts on PET-MAD, where later ones have 112."], "first_starts_that_became_something_else_on_PET-MAD": {"CCH2N*": 3}, "formation_energy_eV": {"reaction": "2 CH4(g) + NH3(g) → CH2NC* + 4.5 H2(g)", "rev-vdW-DF2": 3.22, "r²SCAN+rVV10": 3.91, "optB88-vdW": 3.21, "RPBE": 4.25, "range": "1.04 eV, 29% of their mean size (0.70 eV without RPBE)", "signs": "agree"}, "in_rev-vdW-DF2": {"bonded": "C to 3 Co; N to 1 Co", "bonds_to_the_slab_Å": {"C1–Co(s)": [1.86, 1.86, 1.96], "N2–Co(s)": [1.99]}, "own_bonds_Å": {"C1–N2": 1.33, "N2–C3": 1.28, "C3–H4": 1.09, "C3–H5": 1.09}, "bader_charge_e": -0.52, "bader_charges_e": {"C1": 0.01, "N2": -1.29, "C3": 0.62, "H4": 0.07, "H5": 0.07}, "work_function_eV": {"clean": 5.21, "with_it": 4.33}, "d_band_centre_of_the_bonded_atoms_when_clean_eV": -1.39, "moment_of_the_cell_μB": {"clean": 106.89, "with_it": 105.01}, "largest_move_of_a_slab_atom_Å": 0.13, "wavenumbers_cm-1": "83 116 283 295 296 390 530 644 866 1090 1136 1443 1594 3017 3137", "poses_and_their_eV_above_it_on_the_structures_mesh": [["C to 3 Co; N to 1 Co", 0.0], ["C to 3 Co; N to 1 Co; C to 2 Co", 0.04], ["C to 3 Co; N to 1 Co; C to 2 Co", 0.1], ["C to 3 Co; N to 1 Co; C to 1 Co", 0.1]], "structure_Å": "C1 0.00 0.00 1.22; N2 -0.92 -0.54 2.02; C3 -1.16 -0.70 3.27; H4 -0.47 -0.30 4.02; H5 -2.07 -1.23 3.57; Co(s) -1.39 -0.80 0.11; Co(s) 1.21 -0.79 0.05; Co(s) -0.08 1.44 0.05"}, "run_times": ["a search for a fragment's poses with the learned potential PET-MAD (69 atoms): 320 s on 16 vCPUs (AMD EPYC).", "relaxations with a learned potential, and not DFT (69 atoms): 16 s on one shared H100.", "rev-vdW-DF2 relaxation of a slab, 6 runs (64 to 69 atoms): 82 to 178 s each on 16 vCPUs (AMD EPYC, Intel Xeon).", "rev-vdW-DF2 single point on a slab, with a search for lower electronic states, 4 runs (64 to 69 atoms): 138 to 294 s each on 16 vCPUs (AMD EPYC, Intel Xeon).", "r²SCAN+rVV10 single point on a slab, with a search for lower electronic states, 2 runs (64 to 69 atoms): 241 to 965 s each on 16 vCPUs (AMD EPYC, Intel Xeon).", "optB88-vdW single point on a slab, with a search for lower electronic states, 2 runs (64 to 69 atoms): 277 to 516 s each on 16 vCPUs (Intel Xeon).", "RPBE single point on a slab, with a search for lower electronic states, 2 runs (64 to 69 atoms): 124 s each on 16 vCPUs (AMD EPYC).", "rev-vdW-DF2 force constants of an adsorbate by finite differences in the DFT code (69 atoms): 591 s on 16 vCPUs (AMD EPYC)."]}